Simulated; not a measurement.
{"formula": "V5Si3", "space_group": "P6_3/mcm", "property": "surface energy and work function", "of": {"face": "(1 0 -1 1)", "termination": "half a plane of V, with Si at 0.54 Å beneath it as cut"}, "method": {"name": "r²SCAN on a slab", "program": "dft"}, "notes": ["Those differ slightly, which adds to the error of any difference between the runs, and can by itself fail a check.", "The cut leaves half of one plane on each side, and a face that ends in a whole plane can have very different values.", "The cut breaks 32.5 V–Si (2.46 to 2.62 Å) and 32.5 V–V (2.40 to 2.98 Å) bonds per nm², for the two new faces together.", "The slab is bare and stoichiometric. A learned potential (PET-OMat) chose its cut and starting positions, from which r²SCAN relaxed it.", "The remaining notes are on the crystal's structure and ground state.", "A real form can lie above another if it is made at high pressure or temperature. DFT can also misrank two forms, as r²SCAN puts rutile above anatase, and hcp Co above bcc.", "r²SCAN can give a metal moments that are too large, or that the real one lacks, and can choose the wrong order."], "caution": "Some of these results are doubtful; see the notes after them.", "structure": {"cell": {"a": 7.106, "c": 4.802}, "sites": [["V", "4d", "1/3", "2/3", 0], ["V", "6g", 0.2463, 0, 0.25], ["Si", "6g", 0.6047, 0, 0.25]], "relaxed_in": "r²SCAN", "starting_structure": "a calculated one from the Materials Project", "slab": {"atoms": 48, "thickness_A": 11.4, "surface_cell": {"a": 7.11, "b": 8.58, "gamma": 65.5}}}, "values": {"surface_energy_J_per_m2": null, "work_function_eV": null}, "ground_state": {"method": "r²SCAN", "program": "dft", "energy_above_hull_meV_per_atom": 45, "magnetic_order": "ferrimagnetic", "kind_of_order_is_decided_in_this_method": false}, "notes_on_the_results": {"notes": ["The slab, or the cell that it's set against, may not have kept the crystal's state of spins and orbitals. So its figures are unreliable, and none is given as a value.", "The remaining notes are on the crystal's structure and ground state.", "The crystal lies 45 meV per atom above another structure of this formula, a measured one (COD 1539602) in space group I4/mcm.", "The magnetic order is undecided, since the lowest states are too close to rank with confidence."], "on_the_method": {"known_error": "None applies, since it gives no value."}}, "run_times": {"this_property": ["The learned potential PET-OMat, first guess at the structure, which DFT may not use (16 atoms): 10 s on 4 vCPUs (AMD EPYC).", "The learned potential PET-OMat, screening and relaxations of candidate slabs, 4 runs (at most 96 atoms): from 57 s (1 face) to 4.0 min (11 faces) on 16 vCPUs (AMD EPYC), summing to 7.5 min.", "r²SCAN relaxation in a fixed cell, 3 runs (spin-polarised, cell with vacuum): from 59 s (32 atoms, 48 k-points, 4 steps) to 2.2 min (48 atoms, 36 k-points, 5 steps) on 16 vCPUs (AMD EPYC), summing to 4.5 min.", "r²SCAN single point, 8 runs (spin-polarised): from 17 s (16 atoms, 896 k-points) to 7.5 min (48 atoms, 56 k-points, cell with vacuum) on 16 vCPUs (AMD EPYC), summing to 16 min.", "r²SCAN relaxation in a fixed cell (48 atoms, 30 k-points, spin-polarised, cell with vacuum, 6 steps): 2.1 h on 16 vCPUs (AMD EPYC).", "r²SCAN relaxation in a fixed cell (48 atoms, 30 k-points, spin-polarised, cell with vacuum, 6 steps): 88 min on 32 vCPUs (AMD EPYC).", "r²SCAN relaxation in a fixed cell, with its SCF unconverged (48 atoms, 30 k-points, spin-polarised, cell with vacuum): 18 min on 16 vCPUs (AMD EPYC).", "Together these used 94 vCPU-hours.", "These runs were for 5 cuts of its faces together."]}}